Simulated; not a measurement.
{"formula": "Ba4Sb2SiS11", "space_group": "Cmc2_1", "property": "relaxed structure and formation energy", "method": {"name": "r²SCAN+rVV10", "program": "dft"}, "notes": ["A learned potential took the relaxation's first steps, and DFT finished it. No distortion of lower symmetry was looked for, except any that an order of spins or orbitals brings, so the crystal may be unstable against one.", "The values with spin–orbit coupling rest on a further run, with no atom moved. All the others leave it out.", "The hull is built from a list of measured and predicted phases of these elements, in the same method. Most of those were relaxed by a learned potential and then loosely by DFT, which in a few left the potential's cell as it was.", "A label such as Ba1 counts that element's sites, in the structure's order.", "Our list of phases has no other structure of this formula, so none was compared.", "The gap in r²SCAN+rVV10 is typically 20 to 30% too narrow, by our tests."], "structure": {"cell": {"a": 9.096, "b": 24.619, "c": 8.381}, "sites": [["Ba", "8b", 0.2462, 0.0391, 0], ["Ba", "8b", 0.2479, 0.2906, 0.2609], ["Sb", "4a", 0, 0.1481, 0.3294], ["Sb", "4a", 0, 0.3565, 0.8244], ["Si", "4a", 0, 0.4207, 0.1677], ["S", "4a", 0, 0.024, 0.2773], ["S", "4a", 0, 0.0522, 0.6583], ["S", "4a", 0, 0.112, 0.8347], ["S", "4a", 0, 0.2325, 0.4834], ["S", "4a", 0, 0.271, 0.9639], ["S", "4a", 0, 0.3761, 0.3814], ["S", "4a", 0, 0.4966, 0.7394], ["S", "8b", 0.1853, 0.4014, 0.0228], ["S", "8b", 0.213, 0.1641, 0.155]], "relaxed_in": "r²SCAN+rVV10", "before_relaxation": {"source": "a guess, made by putting other elements into another crystal's structure, and relaxing or resizing it with learned potentials", "space_group": "Cmc2_1", "cell": {"a": 9.122, "b": 24.812, "c": 8.473}, "sites": [["Ba", "8b", 0.2444, 0.0385, 0], ["Ba", "8b", 0.2488, 0.2911, 0.2618], ["Sb", "4a", 0, 0.1493, 0.3302], ["Sb", "4a", 0, 0.3563, 0.8246], ["Si", "4a", 0, 0.4206, 0.1665], ["S", "4a", 0, 0.024, 0.2795], ["S", "4a", 0, 0.0517, 0.6641], ["S", "4a", 0, 0.1113, 0.8387], ["S", "4a", 0, 0.2331, 0.4826], ["S", "4a", 0, 0.2716, 0.9632], ["S", "4a", 0, 0.3768, 0.3795], ["S", "4a", 0, 0.4971, 0.7364], ["S", "8b", 0.1844, 0.4011, 0.0229], ["S", "8b", 0.2118, 0.165, 0.1561]]}}, "values": {"formation_energy_eV_per_atom": -1.437, "energy_above_hull_meV_per_atom": 0, "cohesive_energy_eV_per_atom": 4.39, "band_gap_eV": 1.8, "gap_is_direct": true, "least_direct_gap_eV": 1.8, "density_g_per_cm3": 4.15, "volume_Å3_per_atom": 26.07, "magnetic_order": "none", "formation_energy_with_spin_orbit_eV_per_atom": -1.434, "band_gap_with_spin_orbit_eV": 1.79, "least_direct_gap_with_spin_orbit_eV": 1.79, "dimensions_of_bonding": 3, "is_polar": true, "nearest_neighbours_Å": {"S–S": 2.09, "Si–S": 2.1, "Sb–S": 2.41, "Ba–S": 3.18}, "neighbours": {"Ba1": "9 S at 3.18 to 3.45 Å [1 more S at 3.65 Å]", "Ba2": "9 S at 3.23 to 3.50 Å", "Sb1": "4 S (1 at 2.45, 2 at 2.46 and 1 at 3.09 Å) [SbS₃ trigonal pyramid; 2 more S at 3.51 Å]", "Sb2": "5 S (1 at 2.41, 2 at 2.61 and 2 at 3.01 Å) [1 more S at 3.52 Å]", "Si": "4 S (1 at 2.10, 1 at 2.12 and 2 at 2.13 Å) [SiS₄ tetrahedron, angles 105 to 112°]", "S1": "1 S at 2.12 Å, 1 Sb at 3.09 Å and 4 Ba (2 at 3.25 and 2 at 3.30 Å)", "S2": "2 S at 2.09 and 2.12 Å (107° apart) and 2 Ba at 3.44 Å", "S3": "1 S at 2.09 Å and 4 Ba (2 at 3.19 and 2 at 3.37 Å)", "S4 and S5": "1 Sb at 2.41 to 2.45 Å and 4 Ba at 3.23 to 3.39 Å", "S6 and S7": "1 Si at 2.10 to 2.12 Å and 4 Ba at 3.18 to 3.35 Å", "S8": "1 Si at 2.13 Å, 1 Sb at 2.61 Å (Si–S–Sb 87°) and 2 Ba at 3.43 and 3.45 Å", "S9": "2 Sb at 2.46 and 3.01 Å and 3 Ba (1 at 3.26, 1 at 3.35 and 1 at 3.50 Å)"}, "shortest_distances_of_other_pairs_Å": {"Sb–Si": 3.28, "Ba–Si": 3.75}, "lowest_mixture_of_other_formulas": [{"formula": "BaSb2S4", "space_group": "P2_1/c", "share_of_atoms": 0.389, "formation_energy_eV_per_atom": -1.015, "structure_is_from": "the Materials Project"}, {"formula": "Ba2SiS4", "space_group": "P2_1/m", "share_of_atoms": 0.389, "formation_energy_eV_per_atom": -1.919, "structure_is_by_analogy": true}, {"formula": "BaS3", "space_group": "P-42_1m", "share_of_atoms": 0.222, "formation_energy_eV_per_atom": -1.321, "structure_is_from": "the Materials Project"}], "energy_above_that_mixture_meV_per_atom": -2}, "notes_on_the_results": {"notes": ["Through its 9 S, Ba1 shares faces with 3 Ba, edges with 2 Ba, 1 Sb and 2 Si, and corners with 8 Ba and 3 Sb. Through its 9 S, Ba2 shares faces with 5 Ba, edges with 3 Sb and 1 Si, and corners with 8 Ba and 3 Sb. Through its 4 S, Sb1 shares edges with 4 Ba, and corners with 6 Ba and 2 Sb (Sb–S–Sb 112°). Through its 5 S, Sb2 shares edges with 4 Ba and 1 Si, and corners with 6 Ba and 2 Sb (Sb–S–Sb 112°). Through its 4 S, Si shares edges with 6 Ba and 1 Sb.", "The formation energy is relative to bcc Ba, rhombohedral Sb, diamond Si and orthorhombic S₈.", "The relaxed crystal is itself among the listed phases, one built by analogy with a form of Ba₄Sb₂SiSe₁₁.", "No moments survive from a start with parallel spins.", "The band gap is direct, at Γ."], "on_the_method": {"known_error": "On compounds with a large volume per atom in our tests, it missed measured formation enthalpies by 0.06 eV per atom and volumes by 1.7% on average. Its competing phases and elements may have used any of our builds. Put on one zero, their energies agreed within 0.13 meV per atom in nine of ten, but about one magnetic run in fifty ended in another state."}}, "run_times": {"relaxation_and_ground_state": ["The learned potential PET-MAD, first guess at the structure, which DFT may not use (36 atoms): 12 s on 4 vCPUs (AMD EPYC).", "r²SCAN+rVV10 single point, 3 runs (36 atoms): from 14 s (15 k-points) to 20 s (48 k-points) on 16 vCPUs (AMD EPYC), summing to 52 s.", "r²SCAN+rVV10 relaxation (36 atoms, 15 k-points, 8 steps): 27 s on 16 vCPUs (AMD EPYC).", "r²SCAN+rVV10 single point with band energies, 2 runs (36 atoms, 15 k-points): 17 s (bands at 11 k-points) and 62 s (bands at 52 k-points) on 16 vCPUs (AMD EPYC).", "r²SCAN+rVV10+SOC single point with band energies (36 atoms, 15 k-points, bands at 10 k-points): 68 s on 16 vCPUs (AMD EPYC).", "Together these used 61 vCPU-minutes."]}}